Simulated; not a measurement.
{"layers_of": "NH3", "formula": "H3N", "series": "Only the coverage changes.", "face": "Ru(0001)", "about": "Part of a network of reactions for the thermal atomic layer deposition of Ru on itself. The slab was cut from the crystal at rev-vdW-DF2's lattice (a = 2.711, c = 4.276 Å), and is 6.4 Å thick, with its lowest 50% of atoms held. In rev-vdW-DF2's tests of this slab with Cl, CO and an adatom, a finer k-mesh than the energies' moved an energy of adsorption by up to 0.01 eV (0.5%), a wider cell (where the site was the same) by 0.01 eV (0.6%), and more held layers by 0.07 eV (3.3%), where the percentages are of those energies' mean size.", "method": "Plane-wave PAW DFT in our DFT code. rev-vdW-DF2 made the structures and vibrations, from starts that learned potentials proposed, and r²SCAN+rVV10, optB88-vdW and RPBE are single points on those structures. optB88-vdW is close kin to rev-vdW-DF2, so their agreement shows little. RPBE has no dispersion, so it binds large fragments too weakly, to the slab and to each other. A star marks what is adsorbed. Energies are electronic, with no zero-point energy unless they say so. PET-MAD ran with D3 dispersion. The slab is Ru64, with its lowest 32 atoms held, in a cell of 1.02 nm² by 22.5 Å, with a dipole correction. Its k-mesh is 2×2 shifted for structures and 3×3 shifted for energies, which are extrapolated from a Gaussian smearing of 0.2 eV. Each energy had a search for lower electronic states. rev-vdW-DF2's also tested for a magnet, and the other methods have spin only where it found one. Each layer is the lowest that was found with every copy whole and touching the slab, and with no atom of the slab over about 1.8 Å from its site. It has to repeat with the cell, so an order that doesn't fit is missed. Copies may not come within bonding distance, of about 1.25 single bonds, except by metal, Si or B atoms, or as bare P. Nothing here tests a layer against breaking up, or against a compound of the film.", "known_errors": ["Against 9 binding energies of H, O and small molecules on Ru, Rh and Ir, derived from measurements, the mean absolute error was 0.33 eV (29% of the mean size) in rev-vdW-DF2, 0.49 (43%) in r²SCAN+rVV10, 0.33 (29%) in optB88-vdW and 0.29 (25%) in RPBE. In rev-vdW-DF2, all of them were too strong. RPBE's error is mostly that of NH₃ and two alkanes, which it binds too weakly or not at all. In rev-vdW-DF2, 7 differences between them of over 0.2 eV (0.61 on average) were 25% off, and 100% had the right sign. So rev-vdW-DF2 missed our pass mark (0.2 eV and 25%, with differences under 50% off and 85% right in sign). Trends between faces are barely tested. No measured case had a halogen, a precursor or a large ligand, or was on Mo or a compound.", "Against the 7 densest layers seen in vacuum on Ru and Rh, the mean absolute error was 0.10 of a layer (17% of the mean size) in rev-vdW-DF2, 0.14 (23%) in r²SCAN+rVV10, 0.10 (17%) in optB88-vdW and 0.08 (14%) in RPBE. Ours end where one more molecule binds by under 30 kT, partly at assumed temperatures, and Cl's and Br's were 56% and 31% too dense in rev-vdW-DF2, though slow sticking may limit the measured ones. Against 2 measured falls of binding with coverage on Ru, the mean absolute error was 0.18 eV (41% of the mean size) in rev-vdW-DF2, 0.15 (34%) in r²SCAN+rVV10, 0.18 (40%) in optB88-vdW and 0.07 (16%) in RPBE. So rev-vdW-DF2 met our pass mark (20% in the layers, and 0.2 eV and 50% in the falls). No measured case was of a large ligand, or on Mo or a compound.", "For 42 random fragments and faces, a search twice as long from another seed differed by 0.010 eV a copy on average over 216 counts (4% of their mean change with coverage), and 0.24 at worst, where no atom of the slab had moved by over 0.8 Å. Where one had, it was 0.037 eV a copy on average over 69 counts (11% of their mean change with coverage), and 0.23 at worst.", "In 54 random cases with no spin in the narrower cells, VASP's r²SCAN+rVV10 gave the changes in a copy's mean energy with coverage within 0.011 eV of this program's on average (2.4% of their mean size), and 0.05 eV at worst."], "search": "At each count the learned potential PET-MAD began 64 to 96 relaxations, of ordered and random arrangements and of changes to the lowest. Another learned potential also ranked the lowest, with short anneals. DFT relaxed up to 4 of each count, and a lower one may exist.", "reaction": "NH3(g) → NH3*", "how_to_read": "A further copy's energy is the mean for those added since the row before. Structures have z from the clean slab's highest atom, and leave out H. Distances between copies leave out H. Only the last listed copy vibrates, with everything else still, and it needn't be a typical one.", "clean_face_in_rev-vdW-DF2": {"sides_Å": [[10.84, 0.0], [-5.42, 9.39]], "repeats_of_its_smallest_cell": 16, "work_function_eV": 5.3, "highest_atoms_Å": "Ru 0.01 1.56 -2.06; Ru -1.35 3.91 -2.06; Ru -2.70 6.26 -2.06; Ru -4.06 8.60 -2.06; Ru 2.72 1.56 -2.06; Ru 1.36 3.91 -2.06; Ru 0.01 6.26 -2.06; Ru -1.35 8.60 -2.06; Ru 5.43 1.56 -2.06; Ru 4.07 3.91 -2.06; Ru 2.72 6.26 -2.06; Ru 1.36 8.60 -2.06; Ru 8.14 1.56 -2.06; Ru 6.78 3.91 -2.06; Ru 5.43 6.26 -2.06; Ru 4.07 8.60 -2.06; Ru 1.36 0.78 0.00; Ru 0.00 3.13 0.00; Ru -1.35 5.48 0.00; Ru -2.71 7.82 0.00; Ru 4.07 0.78 0.00; Ru 2.71 3.13 0.00; Ru 1.36 5.48 0.00; Ru 0.00 7.82 0.00; Ru 6.78 0.78 0.00; Ru 5.42 3.13 0.00; Ru 4.07 5.48 0.00; Ru 2.71 7.82 0.00; Ru 9.49 0.78 0.00; Ru 8.13 3.13 0.00; Ru 6.78 5.48 0.00; Ru 5.42 7.82 0.00"}, "layers": [{"copies": 1, "per_nm²": 1.0, "each_further_copy_eV": {"rev-vdW-DF2": -1.19, "r²SCAN+rVV10": -1.3, "optB88-vdW": -1.17, "RPBE": -0.64, "range": "0.66 eV, 61% of their mean size (0.13 eV without RPBE)", "signs": "agree"}, "in_rev-vdW-DF2": {"copies_by_their_bonds": {"N to 1 Ru": 1}, "bonds_to_the_slab_Å": {"N–Ru": "2.20"}, "mean_bader_charge_e": 0.13, "work_function_eV": 4.46, "largest_move_of_a_slab_atom_Å": 0.06, "the_last_copy's_wavenumbers_cm-1": "81 116 117 343 588 592 1151 1577 1577 3302 3422 3424", "structure_Å": "N 6.78 0.78 2.26"}}, {"copies": 2, "per_nm²": 2.0, "each_further_copy_eV": {"rev-vdW-DF2": -1.04, "r²SCAN+rVV10": -1.15, "optB88-vdW": -1.02, "RPBE": -0.49, "range": "0.66 eV, 71% of their mean size (0.13 eV without RPBE)", "signs": "agree"}, "mean_of_all_copies_eV": {"rev-vdW-DF2": -1.11, "r²SCAN+rVV10": -1.22, "optB88-vdW": -1.09, "RPBE": -0.57}, "in_rev-vdW-DF2": {"copies_by_their_bonds": {"N to 1 Ru": 2}, "bonds_to_the_slab_Å": {"N–Ru": "2.20"}, "to_the_nearest_other_copy_Å": "4.82", "mean_bader_charge_e": 0.11, "work_function_eV": 3.79, "largest_move_of_a_slab_atom_Å": 0.05, "the_last_copy's_wavenumbers_cm-1": "86 116 117 341 575 580 1117 1568 1570 3296 3419 3424", "structure_Å": "N 1.42 0.75 2.26; N 8.08 3.16 2.25"}}, {"copies": 3, "per_nm²": 2.9, "each_further_copy_eV": {"rev-vdW-DF2": -0.91, "r²SCAN+rVV10": -1.01, "optB88-vdW": -0.89, "RPBE": -0.35, "range": "0.66 eV, 84% of their mean size (0.12 eV without RPBE)", "signs": "agree"}, "mean_of_all_copies_eV": {"rev-vdW-DF2": -1.05, "r²SCAN+rVV10": -1.15, "optB88-vdW": -1.03, "RPBE": -0.5}, "in_rev-vdW-DF2": {"copies_by_their_bonds": {"N to 1 Ru": 3}, "bonds_to_the_slab_Å": {"N–Ru": "2.20"}, "to_the_nearest_other_copy_Å": "5.40 to 5.41", "mean_bader_charge_e": 0.08, "work_function_eV": 3.31, "largest_move_of_a_slab_atom_Å": 0.05, "the_last_copy's_wavenumbers_cm-1": "70 115 119 341 571 576 1091 1560 1561 3281 3414 3419", "structure_Å": "N 6.78 0.78 2.25; N 1.35 0.79 2.25; N -1.35 5.47 2.25"}}, {"copies": 4, "per_nm²": 3.9, "each_further_copy_eV": {"rev-vdW-DF2": -0.84, "r²SCAN+rVV10": -0.92, "optB88-vdW": -0.82, "RPBE": -0.28, "range": "0.64 eV, 90% of their mean size (0.10 eV without RPBE)", "signs": "agree"}, "mean_of_all_copies_eV": {"rev-vdW-DF2": -1.0, "r²SCAN+rVV10": -1.09, "optB88-vdW": -0.97, "RPBE": -0.44}, "in_rev-vdW-DF2": {"copies_by_their_bonds": {"N to 1 Ru": 4}, "bonds_to_the_slab_Å": {"N–Ru": "2.21"}, "to_the_nearest_other_copy_Å": "5.41 to 5.42", "mean_bader_charge_e": 0.05, "work_function_eV": 2.96, "largest_move_of_a_slab_atom_Å": 0.05, "the_last_copy's_wavenumbers_cm-1": "74 117 118 340 571 572 1070 1553 1555 3270 3410 3411", "structure_Å": "N 4.07 0.77 2.25; N 9.49 0.78 2.25; N 6.78 5.48 2.25; N 1.36 5.48 2.25"}}, {"copies": 5, "per_nm²": 4.9, "each_further_copy_eV": {"rev-vdW-DF2": -0.36, "r²SCAN+rVV10": -0.45, "optB88-vdW": -0.37, "RPBE": 0.28, "range": "0.73 eV, 200% of their mean size (0.09 eV without RPBE)", "signs": "differ, but only by RPBE's"}, "mean_of_all_copies_eV": {"rev-vdW-DF2": -0.87, "r²SCAN+rVV10": -0.97, "optB88-vdW": -0.85, "RPBE": -0.3}, "in_rev-vdW-DF2": {"copies_by_their_bonds": {"N to 1 Ru": 5}, "bonds_to_the_slab_Å": {"N–Ru": "2.21 to 2.22"}, "to_the_nearest_other_copy_Å": "3.14 to 4.84", "mean_bader_charge_e": 0.02, "work_function_eV": 2.73, "largest_move_of_a_slab_atom_Å": 0.05, "the_last_copy's_wavenumbers_cm-1": "112 151 186 318 534 549 1056 1535 1567 3237 3365 3390", "structure_Å": "N 5.49 3.35 2.26; N -1.50 5.62 2.25; N 2.84 7.84 2.25; N 3.94 0.61 2.26; N 0.09 2.91 2.25"}}, {"copies": 6, "per_nm²": 5.9, "each_further_copy_eV": {"rev-vdW-DF2": -0.41, "r²SCAN+rVV10": -0.46, "optB88-vdW": -0.41, "RPBE": 0.23, "range": "0.69 eV, 183% of their mean size (0.05 eV without RPBE)", "signs": "differ, but only by RPBE's"}, "mean_of_all_copies_eV": {"rev-vdW-DF2": -0.79, "r²SCAN+rVV10": -0.88, "optB88-vdW": -0.78, "RPBE": -0.21}, "in_rev-vdW-DF2": {"copies_by_their_bonds": {"N to 1 Ru": 6}, "bonds_to_the_slab_Å": {"N–Ru": "2.22 to 2.23"}, "to_the_nearest_other_copy_Å": "3.07", "mean_bader_charge_e": -0.01, "work_function_eV": 2.57, "largest_move_of_a_slab_atom_Å": 0.05, "the_last_copy's_wavenumbers_cm-1": "117 169 199 310 513 525 1028 1533 1556 3228 3361 3385", "structure_Å": "N 0.12 8.02 2.26; N 2.49 3.14 2.26; N 5.53 7.63 2.25; N 5.56 3.11 2.25; N -1.44 5.37 2.26; N 9.44 0.91 2.26"}}], "denser_layers": "With 7 copies PET-MAD's relaxations left no such layer: a copy rose out of contact with the slab (32 starts). DFT didn't try that count. So the last row is where the search ended, and a real layer may saturate before or after it.", "whether_the_methods_agree_on_further_copies": {"margin_eV": 0.05, "on_each_member's_sign": {"agree": 4, "disagree": 2}, "on_each_pair's_order": {"agree": 14, "disagree": 0, "too_close_to_tell": 1}}, "at_equilibrium": {"about": "Which of these counts, or none, has the lowest free energy under 10 Pa of NH3 as an ideal gas. Every copy is given the last one's harmonic vibrations, or the nearest row's where that copy isn't bound as most are, with modes under 50 cm⁻¹ raised to that. The entropy of their arrangement is left out, so it's rough, and it says nothing of how fast the layer forms, or of whether it reacts instead.", "°C": [200, 300, 400], "copies": {"rev-vdW-DF2": [1, 0, 0], "r²SCAN+rVV10": [2, 0, 0], "optB88-vdW": [1, 0, 0], "RPBE": [0, 0, 0]}, "the_next_lowest_in_rev-vdW-DF2": ["0, at +0.05 eV a cell", "1, at +0.17 eV a cell", "1, at +0.39 eV a cell"]}, "run_times": ["a search for a fragment's layers with the learned potential PET-MAD (92 atoms): 695 s on 16 vCPUs (AMD EPYC).", "anneals by molecular dynamics, and relaxations with a learned potential, and not DFT, 6 runs (68 to 88 atoms): 87 to 181 s each on one shared H100.", "relaxations with a learned potential, and not DFT, 6 runs (68 to 88 atoms): 1 s each on one shared H100.", "rev-vdW-DF2 relaxation of a slab in our DFT code, 23 runs (64 to 88 atoms): 27 to 156 s each on 16 vCPUs (AMD EPYC).", "rev-vdW-DF2 single point on a slab in our DFT code, with a search for lower electronic states, 8 runs (64 to 88 atoms): 16 to 310 s each on 16 vCPUs (AMD EPYC).", "r²SCAN+rVV10 single point on a slab in our DFT code, with a search for lower electronic states, 7 runs (64 to 88 atoms): 111 to 146 s each on 16 vCPUs (AMD EPYC).", "optB88-vdW single point on a slab in our DFT code, with a search for lower electronic states, 7 runs (64 to 88 atoms): 32 to 50 s each on 16 vCPUs (AMD EPYC).", "RPBE single point on a slab in our DFT code, with a search for lower electronic states, 7 runs (64 to 88 atoms): 24 to 35 s each on 16 vCPUs (AMD EPYC).", "rev-vdW-DF2 force constants of an adsorbate by finite differences in our DFT code, 6 runs (68 to 88 atoms): 258 to 289 s each on 16 vCPUs (AMD EPYC)."]}